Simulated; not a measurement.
{"formula": "CaCoP2O7", "space_group": "P-1", "property": "effective masses", "method": {"name": "r²SCAN+U without spin–orbit coupling or phonons, as the bare bands' conductivity masses, averaged over each edge's carriers at 300 K", "program": "The DFT code and BoltzTraP2 26.3.1"}, "notes": ["A carrier's mass is the harmonic mean over directions.", "The distance to the next band is the least at one k-point, among the states within 0.1 eV of the edge.", "The moments are held in their order, which a real crystal may have lost at 300 K. Another order, even of nearly the same energy, can halve or double a heavy mass.", "Values are capped at 50 mₑ. A heavier mass is only rough, and the interpolation's noise can make it far too light.", "These masses can depend strongly on the U, and with the same U two codes differed by a quarter in one of our tests. Real carriers in such a crystal may hop as small polarons, which are left out.", "The remaining notes are on the crystal's structure and ground state.", "In our tests on oxides, the gap in r²SCAN with a U missed measured ones by 0.5 eV on average, and was about as often too wide as too narrow.", "r²SCAN+U can choose the wrong magnetic order, or give one to a crystal that really has none."], "caution": "Some of these results are doubtful; see the notes after them.", "values": {"electron_mass_mₑ": "over 50", "electron_masses_by_direction_mₑ": {"at 44° from the normal to the bc plane": "over 50", "at 31° from a": "over 50", "at 40° from the normal to the ac plane": "over 50"}, "electron_density_of_states_mass_mₑ": 29, "effective_density_of_conduction_states_at_300_K_per_cm3": 3.9e+21, "distance_to_the_next_conduction_band_of_its_spin_eV": 0.03, "hole_mass_mₑ": 12, "hole_masses_by_direction_mₑ": {"at 10° from a": 5.9, "at 32° from the normal to the ac plane": 14, "at 32° from c": "over 50"}, "hole_density_of_states_mass_mₑ": 8.3, "effective_density_of_valence_states_at_300_K_per_cm3": 6e+20, "distance_to_the_next_valence_band_of_its_spin_eV": 0.06}, "structure": {"cell": {"a": 6.564, "b": 6.544, "c": 6.463, "alpha": 96.83, "beta": 87.56, "gamma": 114.02}, "sites": [["Ca", "2i", 0.1915, 0.2367, 0.3695], ["Co", "2i", 0.225, 0.6, 0.8505], ["P", "2i", 0.2544, 0.7334, 0.3585], ["P", "2i", 0.3251, 0.1383, 0.873], ["O", "2i", 0.1326, 0.5526, 0.1777], ["O", "2i", 0.1383, 0.8821, 0.4383], ["O", "2i", 0.1508, 0.8992, 0.8786], ["O", "2i", 0.2565, 0.2929, 0.7643], ["O", "2i", 0.3026, 0.6132, 0.5267], ["O", "2i", 0.4328, 0.2485, 0.0856], ["O", "2i", 0.4821, 0.8991, 0.2699]], "relaxed_in": "r²SCAN+U (U = 2.3 eV on Co)", "starting_structure": "a calculated one from the Materials Project"}, "ground_state": {"method": "r²SCAN+U", "program": "dft", "energy_above_hull_meV_per_atom": 5, "magnetic_order": "antiferromagnetic"}, "notes_on_the_results": {"notes": ["Electrons: 410 mₑ at 44° from the normal to the bc plane, 1200 at 31° from a and 9600 at 40° from the normal to the ac plane, with a harmonic mean of 880. Their density-of-states mass, with all bands and valleys, is 28.7 mₑ. At the edge's own wavevector, the next band of its spin lies 0.04 eV higher. Among the states within 0.1 eV of the edge, that vertical distance falls to about 0.03 eV.", "Holes: 5.90 mₑ at 10° from a, 14.0 at 32° from the normal to the ac plane and 61 at 32° from c, with a harmonic mean of 11.6. Their density-of-states mass, with all bands and valleys, is 8.32 mₑ. At the edge's own wavevector, the next band of its spin lies 0.23 eV lower. Among the states within 0.1 eV of the edge, that vertical distance falls to about 0.06 eV.", "The magnetic cell is twice as large as the crystal's primitive cell. That folds the bands, so the next band can be the same one, brought from another wavevector.", "The remaining notes are on the crystal's structure and ground state.", "The crystal's relaxation moved far from the starting structure.", "The crystal lies 5 meV per atom above another structure of this formula, one built by analogy with a form of CaCuP₂O₇, in space group P2_1/c."], "on_the_method": {"known_error": "We have no test on magnets or on bands as narrow as its electrons' and holes', whose masses depend strongly on the functional and the U, and whose real carriers often hop as small polarons."}}, "run_times": {"this_property": ["r²SCAN+U single point with band energies, 6 runs (44 atoms, 90 k-points, spin-polarised): from 2.2 min to 5.1 min (both of those: bands at 160 k-points) on 16 vCPUs, summing to 19 min.", "BoltzTraP2, band interpolation and Boltzmann transport (44 atoms, 16 bands, 229 irreducible k-points): 6 s on 4 vCPUs (AMD EPYC).", "Together these used 5.0 vCPU-hours."]}}